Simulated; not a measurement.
{"formula": "GeSb2Te4", "space_group": "R3m", "property": "refractive index and optical absorption", "method": {"name": "r²SCAN+rVV10 by independent particles, moved to HSE06's gap, without excitons, local fields, phonons or spin–orbit coupling", "program": "dft", "known_error": "In our test on PbTe, whose gap spin–orbit coupling nearly closes, this method falsely made it a solar cell of 28% efficiency."}, "notes": ["Local fields would lower the index and the absorption most for light polarised perpendicular to its layers. In our tests on four layered semiconductors, that index less the one within the layers was 0.2 to 0.6 too high, so a large birefringence may be half the real one, and a small one many times too small or of the wrong sign.", "Coordinates of k are in the reciprocal axes of the conventional cell.", "The remaining notes are on the crystal's structure and ground state.", "Without spin–orbit coupling, a narrow gap in r²SCAN+rVV10 of a compound of Sb, Te, Hg or Tl can be too wide as well as too narrow.", "With spin–orbit coupling a gap in r²SCAN+rVV10 is usually too narrow, so it needn't be nearer the real one than the gap without."], "caution": "Some of these results are doubtful; see the notes after them.", "values": {"refractive_index_at_long_wavelengths": 6.74, "electronic_permittivity": 45.4, "refractive_index_at_589_nm": 5.03, "refractive_index_at_589_nm_by_polarisation": {"across c": 4.37, "along c": 6.26}, "birefringence_at_long_wavelengths": 0.874, "birefringence_at_589_nm": 1.891, "abbe_number": null, "onset_of_direct_absorption_at_1_per_μm_eV": 0.44, "onset_above_band_gap_eV": 0.04, "onset_of_direct_absorption_at_10_per_μm_eV": 0.7, "direct_absorption_at_589_nm_per_μm": 110, "efficiency_of_an_ideal_solar_cell_0.5_μm_thick_by_direct_absorption_percent": 9.7}, "measured": ["Measured on GeSb2Te4 (amorphous): refractive index 4.1 (film, at 650 nm).", "Measured on GeSb2Te4 (rock salt, Fm-3m): refractive index 3.6 (film, at 650 nm, metastable crystalline).", "Measured on GeSb2Te4 (rock salt, Fm-3m): refractive index 3.6 (film, at 650 nm)."], "structure": {"cell": {"a": 4.243, "c": 41.948}, "sites": [["Ge", "3a", 0, 0, 0], ["Sb", "3a", 0, 0, 0.1452], ["Sb", "3a", 0, 0, 0.5739], ["Te", "3a", 0, 0, 0.2821], ["Te", "3a", 0, 0, 0.4379], ["Te", "3a", 0, 0, 0.7], ["Te", "3a", 0, 0, 0.8603]], "relaxed_in": "r²SCAN+rVV10", "starting_structure": "a calculated one from the Materials Project"}, "ground_state": {"method": "r²SCAN+rVV10", "program": "dft", "energy_above_hull_meV_per_atom": 15, "magnetic_order": "none"}, "notes_on_the_results": {"notes": ["Spin–orbit coupling takes much of HSE06's gap, so this spectrum, which lacks it, may be far from the real one.", "Every transition is moved up by 0.17 eV, which makes the least direct gap 0.43 eV, as in HSE06. The band gap in HSE06 is 0.40 eV, and without phonons nothing is absorbed between the two.", "The transition across r²SCAN+rVV10's least direct gap, at the zone-boundary point k = (0, 0, 1.5), is allowed: its Kane energy 2|p|²/m is 2.09 eV, as a mean over polarisations (3.1 across c and 0.00 along c). That is summed over the 2 transitions within about 0.03 eV of the lowest.", "The polarisations' onsets lie close together: their spread, from where one reaches 1 per μm to where all do, is 0.05 eV.", "Up to 7 eV, the mean ε₂, smoothed, has a peak of 58 at 1.9 eV.", "Light of 589 nm lies above the direct gap, so the index there is the real part of a complex one, which we haven't tested and which can change fast with the wavelength. The mean index doesn't rise from 656 nm to 486, where it is 6.06 and 3.19, so it has no Abbe number.", "Sunlight (AM1.5G) offers 66.9 mA/cm² above the band gap of 0.40 eV, of which a film 500 nm thick on a mirror, with no reflection at its front, absorbs 66.8. With only the radiative loss of a perfect absorber with that gap, a film's efficiency would be 9.7%.", "Spin–orbit coupling, which is left out, leaves little or no band gap, and may move the onsets too. A solar cell's efficiency could be far from this one.", "The onsets share the error of HSE06's gap. In our tests on 27 semiconductors to which it gave under 1 eV, HSE06 missed the measured gap by 0.2 eV on average.", "The remaining notes are on the crystal's structure and ground state.", "Another structure of this formula, one from Alexandria in space group R-3m, lies 7 meV per atom below the crystal."]}, "run_times": {"this_property": ["HSE06 single point with band energies, 2 runs (7 atoms, 100 k-points): 39 s (bands at 3 k-points) and 46 s (bands at 4 k-points) on 16 vCPUs.", "r²SCAN+rVV10 single point with independent-particle optics, 2 runs (7 atoms, 169 k-points): 35 s (1 k-point for the optics, 10 empty bands) and 3.0 min (39 empty bands) on 4 vCPUs (AMD EPYC).", "Together these used 37 vCPU-minutes."]}}